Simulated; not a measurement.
{"formula": "Pb3Zn3(TeO6)(PO4)2", "space_group": "P321", "property": "relaxed structure and formation energy", "method": {"name": "r²SCAN", "program": "dft", "known_error": "On oxides and halides in our tests, it missed measured formation enthalpies by 0.07 eV per atom and volumes by 1% on average. Its competing phases and elements may have used one too. Put on one zero, their energies agreed within 0.13 meV per atom in nine of ten, but about one magnetic run in fifty ended in another state."}, "notes": ["A learned potential took the relaxation's first steps, and DFT finished it. No distortion of lower symmetry was looked for, except any that an order of spins or orbitals brings, so the crystal may be unstable against one.", "The values with spin–orbit coupling rest on a further run, with no atom moved. All the others leave it out. In our tests on four compounds of Pb, formation energies lay 0.12 eV per atom below measured enthalpies on average without the coupling, and 0.03 below with it.", "The hull is built from a list of measured and predicted phases of these elements, in the same method. Most of those were relaxed by a learned potential and then loosely by DFT, which in a few left the potential's cell as it was.", "Without spin–orbit coupling, which lowers free atoms of Tl, Pb, Bi and Po, the cohesive energy is too high.", "A label such as O1 counts that element's sites, in the structure's order.", "Our list of phases has no other structure of this formula, so none was compared.", "The gap in r²SCAN is typically 20 to 30% too narrow, by our tests.", "With spin–orbit coupling a gap in r²SCAN is usually too narrow, so it needn't be nearer the real one than the gap without."], "values": {"formation_energy_eV_per_atom": -1.833, "energy_above_hull_meV_per_atom": 0, "cohesive_energy_eV_per_atom": 4.51, "band_gap_eV": 3.78, "gap_is_direct": false, "least_direct_gap_eV": 3.96, "density_g_per_cm3": 6.44, "volume_Å3_per_atom": 13.81, "magnetic_order": "none", "formation_energy_with_spin_orbit_eV_per_atom": -1.785, "band_gap_with_spin_orbit_eV": 3.56, "least_direct_gap_with_spin_orbit_eV": 3.73, "dimensions_of_bonding": 3, "is_polar": false, "nearest_neighbours_Å": {"P–O": 1.52, "Zn–O": 1.92, "Te–O": 1.93, "Pb–O": 2.36}, "neighbours": {"Pb": "8 O (2 at 2.36 and 6 at 2.72 to 2.94 Å, the nearest two 66° apart)", "Zn": "4 O (2 at 1.92 and 2 at 1.98 Å) [ZnO₄ tetrahedron, angles 102 to 131°]", "P": "4 O (1 at 1.52 and 3 at 1.55 Å)", "Te": "6 O at 1.93 Å [TeO₆ octahedron, angles 84 to 95°]", "O1": "1 P at 1.52 Å and 3 Pb at 2.87 Å", "O2": "1 Zn at 1.92 Å, 1 Te at 1.93 Å (Zn–O–Te 120°) and 1 Pb at 2.36 Å", "O3": "1 P at 1.55 Å, 1 Zn at 1.98 Å (P–O–Zn 131°) and 2 Pb at 2.72 and 2.94 Å"}, "shortest_distances_of_other_pairs_Å": {"Zn–Zn": 3.63, "Pb–Zn": 3.89}, "lowest_mixture_of_other_formulas": [{"formula": "Pb3(PO4)2", "space_group": "C2/c", "share_of_atoms": 0.565, "formation_energy_eV_per_atom": -2.068, "structure_is_from": "the Materials Project"}, {"formula": "Zn3TeO6", "space_group": "C2/c", "share_of_atoms": 0.435, "formation_energy_eV_per_atom": -1.472, "structure_is_by_analogy": true}], "energy_above_that_mixture_meV_per_atom": -24}, "measured": ["Measured at an unlisted temperature: a = 8.383 Å and c = 5.193 Å (Yu et al., Journal of the American Chemical Society, 2016; COD 4125023). The relaxed volume is 0.5% larger. In the measured cell, the relaxed fractional coordinates put every atom within 0.06 Å of its measured place.", "Measured: band gap 4.9 eV (trigonal).", "Measured: density 6.469 g/cm³ (trigonal, calculated from X-ray cell).", "Measured: density 6.469 g/cm³ (trigonal, X-ray density, X-ray diffraction).", "Measured: volume 13.74 Å³/atom (293 K, diffraction)."], "structure": {"cell": {"a": 8.402, "c": 5.195}, "sites": [["Pb", "3e", 0.4063, 0, 0], ["Zn", "3f", 0.7506, 0, 0.5], ["P", "2d", "1/3", "2/3", 0.4526], ["Te", "1a", 0, 0, 0], ["O", "2d", "1/3", "2/3", 0.7458], ["O", "6g", 0.0923, 0.2165, 0.7883], ["O", "6g", 0.2007, 0.7269, 0.3382]], "relaxed_in": "r²SCAN", "before_relaxation": {"source": "a measured one from the Crystallography Open Database", "space_group": "P321", "cell": {"a": 8.383, "c": 5.193}, "sites": [["Pb", "3e", 0.4079, 0, 0], ["Zn", "3f", 0.7498, 0, 0.5], ["P", "2d", "1/3", "2/3", 0.4625], ["Te", "1a", 0, 0, 0], ["O", "2d", "1/3", "2/3", 0.755], ["O", "6g", 0.0921, 0.215, 0.7889], ["O", "6g", 0.2032, 0.7275, 0.3434]]}}, "notes_on_the_results": {"notes": ["Through its 8 O, Pb shares edges with 4 Pb, 2 P and 1 Te, and corners with 6 Zn and 2 P. Through its 4 O, Zn shares corners with 6 Pb, 2 P and 2 Te. Through its 4 O, P shares edges with 3 Pb, and corners with 3 Pb and 3 Zn. Through its 6 O, Te shares edges with 3 Pb, and corners with 6 Zn.", "The formation energy is relative to fcc Pb, hcp Zn, black P (measured enthalpies usually start from red P or else from white P, which lies higher), trigonal Te and O₂ molecules.", "The relaxed crystal is itself among the listed phases, one from the Materials Project, and the Materials Project or the COD lists a sample in its space group.", "No moments survive from a start with parallel spins.", "The band gap is indirect, from a point near k = (0, 0, 0.12) to A. The least direct gap lies at A. Here k is in the reciprocal axes of the conventional cell."]}, "run_times": {"relaxation_and_ground_state": ["r²SCAN single point, 3 runs (23 atoms): from 19 s (36 k-points) to 35 s (36 k-points, spin-polarised) on 4 vCPUs (AMD EPYC), summing to 85 s.", "r²SCAN relaxation (23 atoms, 36 k-points, 5 steps): 13 s on 16 vCPUs (AMD EPYC).", "r²SCAN single point with band energies (23 atoms, 36 k-points, bands at 59 k-points): 20 s on 16 vCPUs (AMD EPYC).", "r²SCAN single point with band energies (23 atoms, 36 k-points, bands at 13 k-points): 28 s on 4 vCPUs (AMD EPYC).", "r²SCAN+SOC single point with band energies, 2 runs (23 atoms, 36 k-points): 22 s (bands at 10 k-points) and 28 s (with a search for the band edges over many further k-points) on 16 vCPUs (AMD EPYC).", "Together these used 30 vCPU-minutes."]}}